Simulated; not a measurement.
{"formula": "InGa3P4", "space_group": "P-43m", "property": "band gap under pressure", "method": {"name": "r²SCAN, from cells of slightly less and more volume with the shape and atoms relaxed, at 0 K", "program": "dft", "known_error": "In our tests of r²SCAN on nine mostly stiff crystals without moments, the gap's dE/d ln V was on average 1.0 eV from the measured one and its dE/dP 7 meV per GPa, though a soft crystal's error per GPa can be many times that."}, "notes": ["The remaining notes are on the crystal's structure and ground state.", "The gap in r²SCAN is typically 20 to 30% too narrow, by our tests."], "caution": "Some of these results are doubtful; see the notes after them.", "structure": {"cell": {"a": 5.566}, "sites": [["In", "1a", 0, 0, 0], ["Ga", "3c", 0, 0.5, 0.5], ["P", "4e", 0.2602, 0.2602, 0.2602]], "relaxed_in": "r²SCAN", "starting_structure": "an ordered model of a disordered alloy, made by putting other elements into a structure from the Materials Project or the Crystallography Open Database and relaxing it with the learned potential PET-OMat"}, "values": {"gap_slope_with_pressure_meV_per_GPa": null, "gap_slope_with_log_volume_eV": null, "least_direct_gap_slope_with_log_volume_eV": null, "hydrostatic_bulk_modulus_GPa": 81.7}, "ground_state": {"method": "r²SCAN", "program": "dft", "energy_above_hull_meV_per_atom": 25, "band_gap_eV": 1.6, "magnetic_order": "none"}, "notes_on_the_results": {"notes": ["With 2% less and more volume (steps of 0.02 in ln V), and the shape and atoms relaxed, the pressure changes by +1.71 and −1.56 GPa, which is a bulk modulus of 81.7 GPa.", "The r²SCAN gap changes by +70 meV when squeezed and by −90 meV when stretched. Those make no single slope. The squeezed side alone gives a dE/d ln V of −3.50 eV and the stretched side −4.52, and neither counts as a result.", "The least direct gap changes by +70 meV when squeezed and by −90 meV when stretched. Those make no single slope. The squeezed side alone gives a dE/d ln V of −3.50 eV and the stretched side −4.52, and neither counts as a result."]}, "run_times": {"this_property": ["r²SCAN relaxation in a fixed cell, 3 runs (8 atoms, 256 k-points): from 12 s (1 step) to 17 s (3 steps) on 4 vCPUs (AMD EPYC), summing to 46 s.", "r²SCAN single point with band energies, 3 runs (8 atoms, 54 k-points): from 6 s (bands at 18 k-points) to 7 s (bands at 26 k-points) on 4 vCPUs (AMD EPYC), summing to 20 s.", "Together these used 4.4 vCPU-minutes."]}}